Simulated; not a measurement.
{"formula": "K4Ce3AcSe8", "space_group": "R-3m", "property": "electric field gradients and quadrupole couplings", "method": {"name": "r²SCAN+rVV10", "program": "dft", "known_error": "In our tests on 74 crystals, none a known magnet or with a U, 83 quadrupole couplings lay typically 10% from the measured ones, but small ones can be far off, and in four salts with nearly degenerate d orbitals Fe's Mössbauer splittings were mostly 1.6 to 3 times too large."}, "notes": ["The gradients are for atoms at rest. Vzz is the tensor's principal value of largest size. A coupling is the size of eQVzz/h, for the isotope's tabulated quadrupole moment Q (Stone, IAEA, INDC(NDS)-0833, 2021). A site's number counts its element's sites in the structure's order.", "Spin–orbit coupling is left out, which can move the gradients at and beside Ce. In our tests it moved some heavy elements' by next to nothing, and Bi's in Bi₂Se₃ by over half.", "We haven't compared a gradient at Ac with measurement, so the known error doesn't cover it.", "The gradients are those of the magnetic state, whose order, uneven filling of the orbitals or slight distortion can give a site a gradient or an asymmetry that the structure's symmetry forbids. Where it makes a site's atoms differ, the largest is given. An NQR line leaves out the hyperfine field of that order, which would split it.", "The remaining notes are on the crystal's structure and ground state.", "r²SCAN leaves the 4f electron of trivalent Ce at the Fermi level, which can make an insulator a metal. A partly filled 4f shell has several states in r²SCAN, and a calculation can end in one that is up to 0.1 eV per atom above the lowest.", "r²SCAN+rVV10 can choose the wrong magnetic order, or give one to a crystal that really has none."], "caution": "The crystal's structure or ground state is in some doubt; see the notes after the results.", "values": {"sites": {"K1": {"Vzz_1e21_V_per_m2": -1.05, "asymmetry": 0.0, "Vzz_axis": "along c", "isotope": "39K", "quadrupole_coupling_size_MHz": 1.53, "highest_NQR_line_MHz": 0.763}, "K2": {"Vzz_1e21_V_per_m2": -0.83, "asymmetry": 0.3, "Vzz_axis": "at 45° to its shortest bond (to Se)", "isotope": "39K", "quadrupole_coupling_size_MHz": 1.21, "highest_NQR_line_MHz": 0.613}, "Ce": {"Vzz_1e21_V_per_m2": null}, "Ac": {"Vzz_1e21_V_per_m2": 11.4, "asymmetry": 0.0}, "Se1": {"Vzz_1e21_V_per_m2": -0.21, "asymmetry": 0.05}, "Se2": {"Vzz_1e21_V_per_m2": -2.11, "asymmetry": 0.13}}}, "structure": {"cell": {"a": 8.831, "c": 22.626}, "sites": [["K", "3a", 0, 0, 0], ["K", "9e", 0.5, 0, 0], ["Ce", "9d", 0.5, 0, 0.5], ["Ac", "3b", 0, 0, 0.5], ["Se", "6c", 0, 0, 0.2375], ["Se", "18h", 0.1622, 0.8378, 0.0943]], "relaxed_in": "r²SCAN+rVV10", "starting_structure": "a calculated one from the Alexandria database"}, "ground_state": {"method": "r²SCAN+rVV10", "program": "dft", "energy_above_hull_meV_per_atom": 4, "magnetic_order": "ferrimagnetic", "kind_of_order_is_decided_in_this_method": false}, "notes_on_the_results": {"notes": ["In 10²¹ V/m², Vzz comes out as +3.25 (asymmetry 0.26) at Ce. That isn't given as a value, since the f shell may be partly filled, and this calculation can't be relied on for which of its orbitals are filled.", "The remaining notes are on the crystal's structure and ground state.", "The magnetic order is undecided, since the lowest states are too close to rank with confidence.", "Beside the open 4f shell of trivalent Ce, the gap in r²SCAN+rVV10 usually opens at the 4f levels, and one of this size was typically a third of HSE06's in our tests."]}, "run_times": {"this_property": ["r²SCAN+rVV10 single point with electric field gradients (16 atoms, 108 k-points, spin-polarised): 4.3 min on 16 vCPUs (Intel Xeon)."]}}